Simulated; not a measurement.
{"formula": "Cu2HgGeSeS3", "space_group": "Cm", "property": "point defect", "of": {"defect": "F on S's site", "site": ["S", "4b", 0.3546, 0.2751, 0.2156]}, "method": {"name": "r²SCAN supercell at one k-point, searched from several starting structures in PBEsol, corrected for its size, and set against HSE06's band edges", "program": "VASP 6.6.1, with our DFT code for the band edges and the permittivity, and pydefect 0.10.1 for the correction"}, "notes": ["F₂ is taken as no richer than at 1000 K and 1 bar, and all else is at 0 K.", "The remaining notes are on the crystal's structure and ground state.", "r²SCAN puts Cu's and Ag's filled d levels too high, so such a compound's gap is typically 0.6 to 1.1 eV too narrow, and can close."], "caution": "Some of these results are doubtful; see the notes after them.", "values": {"host_band_gap_eV": 0.94, "stable_charges": [1, 0], "transition_levels": [{"charges": "+1/0", "above_valence_band_eV": 0.94, "below_conduction_band_eV": 0.01, "kind": "shallow donor"}], "formation_energy_with_fermi_level_at_valence_band_top_eV": {"+1": 0.43, "0": 1.37, "-1": 2.55}, "formation_energy_with_fermi_level_in_mid_gap_eV": 0.91, "growth_for_these_energies": {"favours_the_defect": "most", "chemical_potentials_from_elements_at_0_K_eV": {"F": -3.28, "S": -0.6}, "in_equilibrium_with": ["the phases into which the crystal would decompose, in its place", "elemental Ge", "solid GeS₂ from the Materials Project", "solid Ge₅F₁₂ from the Materials Project"]}}, "structure": {"cell": {"a": 7.894, "b": 7.877, "c": 6.596, "beta": 126.21}, "sites": [["Cu", "4b", 0, 0.2351, 0], ["Hg", "2a", 0.4911, 0, 0.4839], ["Ge", "2a", 0.9815, 0, 0.4806], ["Se", "2a", 0.3548, 0, 0.7649], ["S", "2a", 0.8938, 0, 0.7505], ["S", "4b", 0.3546, 0.2751, 0.2156]], "relaxed_in": "r²SCAN", "starting_structure": "a calculated one from the Open Quantum Materials Database"}, "ground_state": {"method": "r²SCAN", "program": "our DFT code", "energy_above_hull_meV_per_atom": 24, "magnetic_order": "none"}, "notes_on_the_results": {"notes": ["Charges from +1 to −1 were calculated, in a supercell of 48 atoms whose images lie 10.3 Å apart. There, at one mean-value k-point, away from Γ, VASP relaxed twelve defect structures with PBEsol, and then, with r²SCAN, the best at each charge that the defect held. A relaxation stops, often at its first step in the second functional, once it is predicted to gain under 4 meV more in the first or 8 meV in the second, and that gain is counted. One that runs out of steps may have up to 50 meV left. The size correction (after Kumagai and Oba) uses a static permittivity of 12.9 to 16.3 by axis, from our DFT code's perturbation theory with r²SCAN. That functional gives this crystal a direct gap of only 0.24 eV, so the permittivity is a rough one, from a coarse k-mesh that avoids the points of high symmetry. Of two sites it is on the one that is lowest at a charge of +1, by 0.00 eV in PBEsol. Its other charges were started only there, and on another site its levels may differ.", "Aligned by the mean electrostatic potential, HSE06's valence-band top lies 0.58 eV below r²SCAN's, and its conduction-band bottom 0.12 eV above r²SCAN's, whose gap is 0.24 eV with the supercell's settings. These values leave out spin–orbit coupling, which hardly changes the ground state's gap. Unless it is said below, a deep level stays put while those edges move, so its depth changes by that edge's shift.", "The level (+1/0) is shallow: no deeper state of its electron was found by a search that began in PBEsol, and a hydrogen-like model with a calculated band mass of 0.11 free-electron masses binds it by under 0.01 eV. No negative state was found to be stable in the gap (though the crossing (+1/−1) lies only 0.12 eV inside the conduction band).", "At a charge of +1, it has 1 Ge at 1.78 Å, where S had 1 Ge at 2.26 Å, 2 Cu at 2.29 Å and 1 Hg at 2.60 Å (of which 2 Cu are now 3.23 to 3.36 Å away and 1 Hg is now 3.19 Å away), and lies 0.7 Å off the site.", "At a charge of −1 it or the atoms near it can rearrange, but the best such structure that was found misses being stable by 0.24 eV where it comes nearest: it has 2 Cu at 2.14 to 2.25 Å and 1 Hg at 2.41 Å, where S had 1 Ge at 2.26 Å, 2 Cu at 2.29 Å and 1 Hg at 2.60 Å (of which 1 Ge is now 2.75 Å away), and lies 0.9 Å off the site.", "These energies put the crystal 24 meV per atom above its competing phases of other formulas, which is within the functional's error, so it is taken as level with them, which narrows the chemical potentials' range or fixes them.", "With so narrow a gap in r²SCAN the bands are far from parabolic, so the band mass is rough, and so is a shallow level's depth. Only the nearest neighbours are listed, so longer bonds may be left out."], "on_the_method": {"known_error": "Twenty donors' levels were 0.15 eV from measured ones on average, but the seven deeper than 0.1 eV were 0.4 off and the worst 1.4; formation energies were 0.5 eV off for Schottky and Frenkel pairs, nearly all in halides, and a like calculation of neutral oxygen vacancies was 0.8 eV off."}}, "run_times": {"this_property": ["Our DFT code, r²SCAN single point (8 atoms, 60 k-points): 10 s on 4 vCPUs (AMD EPYC).", "Our DFT code, HSE06 single point with band energies, 2 runs (8 atoms, 100 k-points): 84 s (bands at 3 k-points) and 1.8 min (bands at 5 k-points) on 16 vCPUs (AMD EPYC).", "Our DFT code, HSE06 single point (8 atoms, 100 k-points): 56 s on 16 vCPUs (AMD EPYC).", "Our DFT code, r²SCAN single point with band energies (8 atoms, 128 k-points, bands at 4 k-points): 15 s on 4 vCPUs (AMD EPYC).", "Our DFT code, r²SCAN DFPT permittivity and Born charges with their ground state (8 atoms, 60 k-points): 2.8 min on 16 vCPUs (AMD EPYC).", "Our DFT code, r²SCAN DFPT Γ-point phonons with their ground state (8 atoms, 60 k-points): 13 min on 16 vCPUs (AMD EPYC).", "pydefect, finite-size charge corrections, 12 runs: 2 s each on 4 vCPUs, summing to 24 s.", "Its runs, timed or not, include those on the perfect crystal, and any on an element, but not those behind its hull of competing phases."]}}